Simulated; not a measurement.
{"film": "amorphous In–Ga oxide (In:Ga = 1:2)", "defect": "one added H", "method": "Plane-wave PAW DFT in VASP 6.6.1, with the potentials In_d, Ga_d_GW, Zn, O and H, at 450 eV, in a periodic amorphous cell of about 72 metal atoms, made self-consistent at the one k-point (¼, ¼, ¼). Each run begins with a rough one in PBEsol, which in a charged cell gives a BRMIX warning, as it starts from neutral atoms. Every run is a single point at a structure that r²SCAN relaxed in our DFT code, in a cell that a learned potential had quenched. A defect's structure is a minimum from a search about one site. It needn't be the lowest there, nor its charge the stable one. The cell has one defect for about 100 O, and a uniform background cancels any charge. Its O are matched to the perfect film's by the least movement, which also names any vacant site, and a distance from the defect is from the nearest of that site and its H. r²SCAN and LAK are meta-GGAs, and HSE06 is a screened hybrid. A quadrupole coupling, as NMR sees it, is C_Q = eQV_zz/h, where V_zz is the largest principal value in size of the electric field gradient at the nucleus, with the atoms at rest and no spin. η is that tensor's asymmetry, from 0 to 1, and near 1 the sign of C_Q means little. Q is 2.85783 for ²H, −25.58 for ¹⁷O, 772 for ¹¹⁵In, 107 for ⁷¹Ga and 122 for ⁶⁷Zn, in mb (Pyykkö, Mol. Phys. 116, 1328, 2018), the last good to 8%. The cores are frozen, so their polarisation is left out. The atoms described are any H, any hydroxyl's O, the nearest metal to any H on metal and, where electrons are trapped, the nearby metal or pair of metals whose spheres gain most s electrons in r²SCAN. Beside an H, those must also match the metals that hold the electrons in our DFT code. If that leaves no O or no metal, the most changed one is added, which is that within 4 Å whose 1s level the defect moves most, up or down. In, Ga and Zn count as bonded to O within 2.65, 2.35 and 2.5 Å, and to H within 2.45, 2.2 and 2.25, and H to O within 1.3.", "film's_making": "The film is modelled by 8 cubic, periodic and stoichiometric cells of 180 atoms, with no surface and no hydrogen of their own. A learned potential cooled each from a melt, at 10 K/ps from 1,900 to 700 K, at no pressure. r²SCAN relaxed the cells to zero pressure, though a cube keeps a shear stress of about 1 GPa, and aged them: it put a vacancy (neutral, and +2) or a proton at each O, or a hydride beside each metal atom, relaxed, undid that and relaxed again, and kept any form that was over 0.04 eV lower with no O–O or metal–metal bond. A wider search can still find lower ones. A sputtered or ALD film isn't made so, and its structure may differ.", "known_errors": "Against PySCF's r²SCAN with all electrons in 11 small molecules, the gradients at In, Ga and Zn were on average 10 to 12% too small with the usual potentials, and 2 to 4% with semicore ones, which free the next s and p shells. With either they were about 4% too small at O, and 3% too large at H. In four cells of amorphous InGaZnO₄, semicore potentials raised In's by 10%, Ga's by 9% and Zn's by 4%. No value here is corrected for that. In five defects' cells with the usual potentials, a cutoff of 600 eV or four k-points moved an element's in r²SCAN by under 1% on average. No larger cell was tried, and no second code has repeated a film.", "lab_check": "Against seven measured couplings of Zn, Ga and O in crystalline oxides and hydroxides, r²SCAN's median miss was 20%, which misses our bar of 15%, LAK's 20% and HSE06's 18%. r²SCAN's were 20 to 26% too small at three Ga, 43% at the one Zn, and up to 17% too large at three O. With semicore potentials, which we tried afterwards, its median miss was 18%. We found none at In or H, or in a film.", "series": "Quadrupole couplings: added H atoms in amorphous In–Ga oxide (In:Ga = 1:2)", "cell": {"name": "cell 8, site 147", "atoms_with_no_defect": "In24 Ga48 O108", "side_Å": 13.18, "film's_density_g/cm³": 5.82}, "charge": "−1", "hydrogen_is": "H on metal", "atoms_within_4_Å_of_the_defect_or_described_below,_by_their_numbers_in_this_cell,_xyz_in_Å": "H 180: 0.00 0.00 0.00; Ga 29: 0.53 -0.59 -1.42; Ga 34: 0.48 0.50 1.64; O 76: -0.55 -1.05 1.99; O 169: 2.16 0.64 0.69; O 147: -1.08 -0.03 -2.23; O 117: 1.09 1.19 -2.14; O 130: -0.79 1.92 1.71; O 80: 0.12 -2.51 -1.03; Ga 27: 2.09 1.83 -0.75; O 142: -2.99 0.84 -0.11; Ga 50: -2.08 2.32 0.37; O 92: 2.41 -1.02 -1.75; In 21: -0.11 -2.93 1.17; Ga 49: -0.83 1.81 -2.53; O 108: -1.16 2.97 -1.13; In 13: -2.98 -0.62 -1.69; O 136: -2.98 -1.90 -0.05; O 106: 1.32 3.34 -0.08; O 141: 1.58 0.51 3.20; O 148: 2.62 -2.59 0.50", "about_this_form": ["This form came from a search for H on metal, which usually isn't the lowest at this charge: in r²SCAN a hydroxyl beside a metal–metal bond is often lower.", "The film doesn't go back once this defect is undone, so its changes include a lasting rearrangement."], "nuclei": [{"nucleus": "²H of atom 180", "is": "an H on metal", "neighbours_(and_how_many_O_each_metal_has)": "Ga at 1.63 Å (4 O), Ga at 1.78 Å (4 O); nearest O at 2.32 and 2.35 Å", "C_Q_MHz": {"r²SCAN": 0.091, "LAK": 0.094, "HSE06": 0.094}, "η": {"r²SCAN": 0.08, "LAK": 0.07, "HSE06": 0.08}}, {"nucleus": "¹⁷O of atom 169", "is": "the most changed O within 4 Å", "neighbours_(and_how_many_O_each_metal_has)": "Ga at 1.88 Å (4 O), Ga at 1.93 Å (4 O), In at 2.15 Å (5 O)", "from_the_defect_Å": 2.35, "in_the_perfect_film": "Ga at 1.86 Å (4 O), Ga at 1.93 Å (4 O), Ga at 1.96 Å (5 O)", "moved_from_there_Å": 0.89, "in_the_perfect_film_in_r²SCAN": {"C_Q_MHz": 4.0, "η": 0.39}, "C_Q_MHz": {"r²SCAN": 4.04, "LAK": 3.87, "HSE06": 4.18}, "η": {"r²SCAN": 0.46, "LAK": 0.46, "HSE06": 0.46}}, {"nucleus": "⁷¹Ga of atom 29", "is": "the nearest metal to an H on metal", "neighbours": "O at 1.89, 1.96, 2.00 and 2.01 Å; H at 1.63 Å; nearest metal Ga at 2.96 Å", "from_the_defect_Å": 1.63, "in_the_perfect_film": "O at 1.86, 1.92, 1.96, 1.96 and 2.10 Å; nearest metal Ga at 2.81 Å", "moved_from_there_Å": 0.27, "in_the_perfect_film_in_r²SCAN": {"C_Q_MHz": 23.5, "η": 0.78}, "C_Q_MHz": {"r²SCAN": -11.5, "LAK": -11.7, "HSE06": -11.7}, "η": {"r²SCAN": 0.95, "LAK": 0.93, "HSE06": 0.93}}], "other_atoms_within_4_Å": {"columns": "the atom (and its neighbours), its distance from the defect in Å, C_Q in MHz in the perfect film in r²SCAN, the same here in r²SCAN, LAK and HSE06, and η here in r²SCAN", "rows": ["Ga 34 (4 O and 1 H, was 4 O) 1.78 -7.1 9.6 9.5 9.8 0.95", "O 76 (InGa2) 2.32 5.36 5.83 5.45 6.06 0.21", "O 147 (InGa2) 2.48 4.82 5.00 4.69 5.21 0.26", "O 117 (Ga4) 2.68 -2.84 -2.52 -2.39 -2.61 0.79", "O 130 (Ga3) 2.69 6.09 6.00 5.67 6.18 0.41", "O 80 (In2Ga2) 2.72 2.96 2.98 2.83 3.13 0.83", "Ga 27 (4 O) 2.88 22.6 -7.9 -7.9 -8.1 0.95", "O 142 (In2Ga) 3.11 4.79 4.93 4.52 5.20 0.50", "Ga 50 (4 O) 3.14 11.8 11.2 11.2 11.4 0.83", "O 92 (InGa2) 3.15 5.73 6.34 6.10 6.48 0.45", "In 21 (5 O) 3.16 -172 -226 -224 -238 0.69", "Ga 49 (5 O) 3.22 -14.6 9.0 9.3 9.4 0.79", "O 108 (Ga3) 3.38 5.99 6.19 5.82 6.37 0.13", "In 13 (5 O) 3.48 65 62 61 67 0.84", "O 136 (In2Ga) 3.53 4.82 4.80 4.50 5.01 0.52", "O 106 (InGa2) 3.60 5.47 5.31 4.93 5.52 0.51", "O 141 (In2Ga) 3.61 6.09 5.23 4.71 5.52 0.20", "O 148 (InGa2) 3.72 4.53 4.16 3.84 4.38 0.88"]}, "run_times": ["r²SCAN ground state, with core levels and field gradients, in VASP, 2 runs (180 to 181 atoms): 726 to 852 s each on 16 vCPUs (AMD EPYC).", "LAK ground state, with core levels and field gradients, in VASP (181 atoms): 1,137 s on 16 vCPUs (AMD EPYC).", "HSE06 ground state, with core levels and field gradients, in VASP (181 atoms): 4,504 s on 16 vCPUs (AMD EPYC)."]}